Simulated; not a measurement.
{"what": "One Ar atom of 50 eV hits bare W(110), along the normal, as an ion from a plasma would", "aimed_at": "a point 0.1 Å from the highest W atom", "series": "Other records change one of the energy, the projectile, the angle, the aim and the surface.", "method": "Born–Oppenheimer dynamics on r²SCAN forces from plane-wave PAW DFT in VASP, at a cutoff of 400 eV, with the PAW files W_sv_GW and Ar_GW, the Γ point, Gaussian smearing of 0.2 eV and no dipole correction. Our script moved the atoms by velocity Verlet, with a varying time step. The slab was relaxed in r²SCAN, to forces of 0.03 eV/Å, and starts at rest, with no thermal or zero-point motion. The Ar arrives as a neutral atom with 50 eV far from the surface, and stands for an ion that has been neutralised on its way in. The atoms at the slab's back are on weak springs, with friction and a mass of at least 16 daltons, so that they take up the shock as a deep solid would. Atoms over 5.4 Å to the side of the first contact have a weaker friction, which takes up what would have spread sideways, unless the projectile has touched them or they're off their sites. Spin-polarised states are tried as atoms come loose, but only for H and for those with two or more unpaired electrons when free, and not always for fast ones, which can be taken out from 1 Å beyond a bond's length. If a trial's state is lower, and the atom or group that gains the moment is loose, that gets the difference back as motion, having been pulled back by too high a state. Otherwise the difference is lost. Whatever comes clear of the slab is taken out of the cell, and its energy is corrected for the rest of its way by calculating it and the slab apart. The run ends 60 fs after the last atom had 1 eV or was on its way out, or at a limit of time or steps. It goes on for up to 510 fs after the hardest collision while a halogen, or a projectile heavier than He, is driven in and most of the energy is potential, since it may then rebound. If a bond has changed, an atom other than H is over 2 Å from its place, or the slab has gained or lost an atom, it's then relaxed with its back held, which is a sudden quench.", "surface": "The slab was cut from the bulk crystal, with 5 atomic layers. The lowest 2 are held at the bulk's places. For this impact it was repeated sideways, to 2.17 times the area. The cell is W₁₃₀, over 184 Å², and 8.9 Å thick. Here only 26 atoms count as its back, and the rest are free.", "known_errors": "This is one trajectory, and no yield or mean. The first collision changes smoothly with the aim and the energy, but what leaves and what damage stays can change wholly with a shift of a few tenths of an Å, as a real surface's vibrations would bring. The surface is undamaged, where one under a plasma is soon disordered. The electrons stay in their ground state, so an ion's neutralisation energy and any heating of the electrons are left out. The usual cells' sizes and frictions were tested with the learned potential NEP89 and a ZBL repulsion, on 780 impacts of Ar at 25 to 75 eV on 13 surfaces, against cells of about 800 to 1,500 atoms, which for the amorphous ones were wider but no deeper. The projectile's fate was the same in 97%, and the energy that it kept differed by a mean 0.4% of the impact's. Where either cell lost an atom off its top, both lost as many in about 70%. The counts of broken bonds differed by 28% of their mean. In r²SCAN this method passed our check against measured scattering and trapping of noble gases on Pt and W, which doesn't test damage or sputtering. For Xe of 4 to 14 eV on Pt(111), the 89 of 96 trajectories that left at the measured angles lost a mean 47% of their energy, against 53% measured at 800 K (Rettner, Barker and Bethune, Phys. Rev. Lett. 67, 2183 (1991), read off a later replot). Their mean error was 11% of the loss, and 34% of its larger changes, of which 94% had the right sign. That met the mark that we had set beforehand. Of He atoms of 8, 15 and 25 eV on W(100), in a narrower cell of 64 atoms with the c(2×2) reconstruction, 0 of 32, 4 of 32, 9 of 32 weren't reflected, which a thin slab and a short run overstate, against 1%, 6%, 20% measured (van Gorkum and Kornelsen, Radiat. Eff. 52, 25 (1980)). That met the mark that we had set beforehand.", "depths": "Depths count down from the host's top, which is the highest atom of its own elements in the slab at rest, outside any loose molecule, and are negative above that. Bonds are judged by distance.", "first_atoms_near_the_line_of_flight_in_r²SCAN": [{"atom": "W", "depth_Å": 0.0, "off_the_line_by_Å": 0.1, "bonded_to": "10 W", "its_shortest_bond_Å": 2.67, "Bader_charge_e": -0.06}, {"atom": "W", "depth_Å": 2.15, "off_the_line_by_Å": 1.48, "bonded_to": "14 W", "its_shortest_bond_Å": 2.67, "Bader_charge_e": 0.05}, {"atom": "W", "depth_Å": 2.15, "off_the_line_by_Å": 1.68, "bonded_to": "14 W", "its_shortest_bond_Å": 2.67, "Bader_charge_e": 0.05}, {"atom": "W", "depth_Å": 4.4, "off_the_line_by_Å": 0.1, "bonded_to": "14 W", "its_shortest_bond_Å": 2.74, "Bader_charge_e": 0.01}], "outcome_in_r²SCAN": "The Ar is reflected, and keeps 23.82 eV (47.6% of its energy). Nothing else leaves within 421 fs. No bond is left broken or new.", "the_trajectory_in_r²SCAN": {"fs": 421, "steps": 115, "the_projectile's_greatest_depth_Å": -1.26, "its_closest_approaches_Å": {"W": 1.33}, "what_came_clear": [{"what": "Ar", "through": "the top", "clear_after_fs": 52, "kinetic_energy_far_away_eV": 23.82, "degrees_from_the_normal": 11, "turned_by_degrees": 169, "cost_of_the_rest_of_its_way_when_taken_out_eV": 0.03}], "greatest_kinetic_energy_of_one_of_the_slab's_atoms_eV": {"W": {"in_the_trajectory": 24.71, "from_a_head-on_collision_of_two_free_atoms": 29.33}}, "where_the_energy_is_at_the_end_eV": {"the_motion_of_all_that_left": 23.82, "the_motion_of_all_that_stayed": 6.04, "potential_energy": 11.22, "taken_up_by_friction": 9.39, "lost_by_the_total's_error": -0.47}, "some_steps": {"columns": ["fs", "the projectile's depth, Å", "its kinetic energy, eV", "its nearest atom, Å", "the slab's kinetic energy, eV", "the potential energy, eV"], "rows": [[0.8, -4.27, 50.02, "W 4.27", 0.0, -0.03], [5.0, -3.62, 49.99, "W 3.62", 0.0, -0.03], [9.2, -2.97, 49.89, "W 2.97", 0.0, 0.09], [13.4, -2.32, 49.0, "W 2.32", 0.0, 0.95], [17.7, -1.68, 38.55, "W 1.68", 0.1, 11.16], [21.8, -1.28, 2.98, "W 1.33", 5.44, 41.95], [27.1, -1.51, 17.56, "W 1.79", 23.68, 8.79], [33.6, -2.16, 23.14, "W 2.78", 23.41, 3.77], [39.7, -2.8, 23.73, "W 3.71", 19.04, 7.56], [45.8, -3.43, 23.85, "W 4.21", 14.79, 11.7], [51.8, -4.07, 23.85, "W 4.72", 13.4, 13.09], [97.6, null, null, null, 9.85, 16.65], [391.3, null, null, null, 6.08, 11.58]]}}, "the_hardest_collision": {"about": "The step with the greatest force on the projectile, before anything had left. Its potential energy counts from the slab at rest and the projectile far away, and is a single point in each method on r²SCAN's structures. ", "fs": 21.8, "depth_Å": -1.28, "nearest_atom": "W", "distance_Å": 1.33, "r²SCAN_force_eV_per_Å": 157.7, "the_projectile's_kinetic_energy_eV": 2.98, "potential_energy_eV": {"r²SCAN": 41.95, "r²SCAN+rVV10": 41.75, "PBEsol": 40.83, "RPBE": 42.75}, "the_methods'_spread": "1.92 eV, which is 4% of the impact's energy"}, "starting_structure": {"about": "36 atoms at and beneath the first contact, relaxed in r²SCAN. All places are in Cartesian Å, with x and y from the aim, and z from the host's top. The line of flight crosses x = y = 0 at z = 0.00.", "cell": [[8.579, -10.784, 0.0], [13.821, 4.044, 0.0], [0.0, 0.0, 22.9]], "atoms": ["W -0.09 -0.03 0.00", "W 2.29 -1.38 0.00", "W 0.38 2.66 0.00", "W -0.57 -2.73 0.00", "W -2.48 1.31 0.00", "W 2.77 1.31 0.00", "W -2.95 -1.38 0.00", "W 1.81 -4.08 0.00", "W -2.00 4.01 0.00", "W 5.15 -0.03 0.00", "W 3.24 4.01 0.00", "W -3.43 -4.08 0.00", "W -5.34 -0.03 0.00", "W 4.67 -2.73 0.00", "W 0.86 5.36 0.00", "W 1.34 0.64 -2.15", "W -1.52 -0.71 -2.15", "W 0.86 -2.06 -2.15", "W -1.05 1.99 -2.15", "W 3.72 -0.71 -2.15", "W 1.81 3.34 -2.15", "W -2.00 -3.40 -2.15", "W -3.91 0.64 -2.15", "W 4.20 1.99 -2.15", "W 3.24 -3.40 -2.15", "W -0.57 4.68 -2.15", "W 0.38 -4.75 -2.15", "W -3.43 3.34 -2.15", "W -4.38 -2.06 -2.15", "W -0.09 -0.03 -4.40", "W 2.29 -1.38 -4.40", "W 0.38 2.66 -4.40", "W -0.57 -2.73 -4.40", "W -2.48 1.31 -4.40", "W 2.77 1.31 -4.40", "W -2.95 -1.38 -4.40"]}, "run_times": ["r²SCAN relaxation in VASP, 2 runs (130 atoms): 6,508 to 8,967 s each on 32 vCPUs (AMD EPYC).", "single points of a free atom or molecule in VASP, in several spin states (r²SCAN) (1 atoms): 32 s on 16 vCPUs (AMD EPYC).", "a leg of a r²SCAN trajectory in VASP, 2 runs (131 atoms): 11,220 to 12,283 s each on 32 vCPUs (AMD EPYC, Intel Xeon).", "single points in VASP (r²SCAN, r²SCAN+rVV10, PBEsol, RPBE), 2 runs (130 to 131 atoms): 1,585 to 1,742 s each on 32 vCPUs (Intel Xeon).", "single points of a free atom or molecule in VASP, in several spin states (r²SCAN, r²SCAN+rVV10, PBEsol, RPBE) (1 atoms): 54 s on 16 vCPUs (AMD EPYC).", "r²SCAN relaxation in VASP, after an impact (130 atoms): 4,294 s on 32 vCPUs (Intel Xeon).", "r²SCAN single point in VASP, with Bader's charges by critic2 (130 atoms): 938 s on 32 vCPUs (AMD EPYC)."]}